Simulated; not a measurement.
{"formula": "FeGeO3", "space_group": "C2/c", "property": "refractive index and optical absorption", "method": {"name": "r²SCAN+U by independent particles, moved to HSE06's gap, without excitons, local fields, phonons or spin–orbit coupling", "program": "dft", "known_error": "We have no test on magnets, and in our tests on 54 other crystals with direct gaps over 1.2 eV, it missed the refractive index measured below the gap by 3% on average."}, "notes": ["In a magnet one shift for all transitions is crude, and those within an ion's own shell, which colour many such crystals, are missing.", "The onsets share the error of HSE06's gap. In our tests on 44 magnetic insulators of 3d metals, HSE06 missed the measured gap, mostly an edge of absorption, by 0.7 eV on average, and was usually too wide.", "The remaining notes are on the crystal's structure and ground state.", "In our tests on oxides, the gap in r²SCAN with a U missed measured ones by 0.5 eV on average, and was about as often too wide as too narrow.", "r²SCAN+U can choose the wrong magnetic order, or give one to a crystal that really has none."], "caution": "Some of these results are doubtful; see the notes after them.", "structure": {"cell": {"a": 9.822, "b": 9.163, "c": 5.212, "beta": 101.8}, "sites": [["Fe", "4e", 0, 0.0915, 0.25], ["Fe", "4e", 0, 0.7296, 0.25], ["Ge", "8f", 0.1993, 0.4078, 0.2834], ["O", "8f", 0.1159, 0.2596, 0.1186], ["O", "8f", 0.1195, 0.09, 0.6415], ["O", "8f", 0.1412, 0.4346, 0.5851]], "relaxed_in": "r²SCAN+U (U = 2.5 eV on Fe)", "starting_structure": "a measured one from the Crystallography Open Database"}, "values": {"refractive_index_at_long_wavelengths": 1.92, "electronic_permittivity": 3.68, "refractive_index_at_589_nm": 1.97, "refractive_index_at_589_nm_by_polarisation": {"at 37° from a": 1.95, "along b": 1.96, "at 49° from c": 2.0}, "birefringence_at_long_wavelengths": 0.039, "birefringence_at_589_nm": 0.045, "abbe_number": null, "onset_of_direct_absorption_at_1_per_μm_eV": 3.38, "onset_above_band_gap_eV": 1.65, "onset_of_direct_absorption_at_10_per_μm_eV": 4.82, "direct_absorption_at_589_nm_per_μm": 0.025, "efficiency_of_an_ideal_solar_cell_0.5_μm_thick_by_direct_absorption_percent": 4.1}, "ground_state": {"method": "r²SCAN+U", "program": "dft", "energy_above_hull_meV_per_atom": 8, "magnetic_order": "antiferromagnetic"}, "notes_on_the_results": {"notes": ["Every transition is moved up by 0.51 eV, which makes the least direct gap 1.73 eV, as in HSE06. That is also its band gap.", "The transition across r²SCAN+U's least direct gap is forbidden or nearly so: its Kane energy 2|p|²/m is under 0.01 eV. The first transition at that point whose mean Kane energy is 1 eV or more lies 2.45 eV higher.", "Direct absorption that is under 1 per μm, but can still matter in a thick piece, begins at the least direct gap of 1.73 eV.", "Some polarisation reaches 1 per μm at 2.83 eV, and at 3.58 eV all of them do, a spread of 0.74 eV. The first polarisation lies nearly perpendicular to the bc plane and the last at 24° from c, 74° apart.", "Up to 9 eV, the mean ε₂, smoothed, has a peak of 0.68 at 4.0 eV.", "Light of 589 nm lies above the direct gap, so the index there is the real part of a complex one, which we haven't tested and which can change fast with the wavelength. The mean index rises by 0.0395 from 656 to 486 nm, for an Abbe number of 24.6, which doesn't count, since the crystal absorbs at or near those wavelengths.", "Sunlight (AM1.5G) offers 21.6 mA/cm² above the band gap of 1.73 eV, of which a film 500 nm thick on a mirror, with no reflection at its front, absorbs 3.3. With only the radiative loss of a perfect absorber with that gap, a film's efficiency would be 4.1%."]}, "run_times": {"this_property": ["HSE06 single point with band energies (40 atoms, 16 k-points, bands at 1 k-point, spin-polarised): 6.9 min on 32 vCPUs (AMD EPYC).", "r²SCAN+U single point with independent-particle optics, 2 runs (40 atoms, 90 k-points, spin-polarised): 76 s (1 k-point for the optics, 90 empty bands) and 60 min (146 empty bands) on 16 vCPUs (AMD EPYC).", "Together these used 20 vCPU-hours."]}}